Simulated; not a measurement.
{"formula": "Zn2MoO4(SeO3)", "space_group": "P2_1", "property": "the gap in a hybrid whose exact exchange follows the crystal's screening at every distance", "method": {"name": "a range-separated dielectric-dependent hybrid, starting from the crystal as relaxed in r²SCAN", "program": "dft", "run_in": "DD-RSH-CAM with spin–orbit coupling", "in_general": "DD-RSH-CAM (Chen et al., 2018, Phys. Rev. Materials 2, 073803) has full exact exchange at short range, and at long range a share 1/ε∞, by r²SCAN. Elements beyond Ni bring spin–orbit coupling, except beside some lanthanides. Zero-point motion is omitted. On 37 semiconductors without O or Cu, at measured cells, its mean error was 0.16 eV, and plain HSE06's 0.22. Many oxides' gaps are 0.5 to 1 eV too wide. The DFT code gives the permittivity, the screening and the levels. Our own scripts fit the range, and find the band edges, taking levels between the k-mesh's points from a like hybrid of shorter range.", "caveats": ["Where a band edge is made of d levels whose shell isn't full, DD-RSH-CAM's gap can be far too wide: by 1 to 3 eV in the monoxides from MnO to NiO (Liu et al., 2020, J. Phys.: Condens. Matter 32, 015502). In our tests it is 0.7 eV too wide in TiO₂, whose shell is empty, and in LiCoO₂, whose cobalt has no moment, it is 6.5 eV where HSE06 gives 4.2."]}, "notes": ["The DFT code calculated the crystal as relaxed in r²SCAN, with no atom moved, and made its orbitals self-consistent in the dielectric-dependent hybrid DD-RSH-CAM. Here its share of exact exchange falls from 100% at short range to 28.0% at long range, and the rest is PBE's. The share is half way down when two electrons are 0.35 Å apart.", "Where a band edge is made of d levels whose shell isn't full, DD-RSH-CAM's gap can be far too wide: by 1 to 3 eV in the monoxides from MnO to NiO (Liu et al., 2020, J. Phys.: Condens. Matter 32, 015502). In our tests it is 0.7 eV too wide in TiO₂, whose shell is empty, and in LiCoO₂, whose cobalt has no moment, it is 6.5 eV where HSE06 gives 4.2."], "structure": {"cell": {"a": 5.146, "b": 8.321, "c": 7.228, "beta": 98.66}, "sites": [["Zn", "2a", 0.0345, 0, 0.2726], ["Zn", "2a", 0.4394, 0.1767, 0.9853], ["Mo", "2a", 0.4272, 0.665, 0.4836], ["Se", "2a", 0.0391, 0.8783, 0.8854], ["O", "2a", 0.1664, 0.3426, 0.9512], ["O", "2a", 0.2043, 0.6993, 0.8799], ["O", "2a", 0.2206, 0.514, 0.5517], ["O", "2a", 0.2522, 0.846, 0.4498], ["O", "2a", 0.2594, 0.9773, 0.0489], ["O", "2a", 0.2946, 0.1869, 0.338], ["O", "2a", 0.478, 0.109, 0.7327]], "relaxed_in": "r²SCAN", "starting_structure": "a measured one from the Crystallography Open Database"}, "values": {"band_gap_by_DD-RSH-CAM_in_eV": 6.91, "excess_of_the_least_direct_gap_over_the_band_gap_by_DD-RSH-CAM_in_eV": 0, "electronic_permittivity_by_r²SCAN": 3.57, "inverse_range_of_the_screening_in_Å⁻¹": 1.35}, "notes_on_the_results": {"notes": ["The share at long range is the inverse of the electronic permittivity, which by perturbation theory in r²SCAN is 3.57, the mean of the principal values 3.50, 3.57 and 3.63.", "The inverse range, μ = 1.35 Å⁻¹, is fitted to the screening, as calculated at 1276 wavevectors in the random-phase approximation on r²SCAN's bands.", "Band gap in DD-RSH-CAM, with spin–orbit coupling: 6.91 eV, direct, at Γ. Without the coupling the band gap is the same. The change that the coupling makes was found on a coarser k-mesh."]}, "run_times": {"this_calculation": ["r²SCAN DFPT permittivity and Born charges with their ground state (22 atoms, 36 k-points, further k-points of its own for the field's response): 12 s on 16 vCPUs (AMD EPYC).", "RPA@r²SCAN dielectric matrix at one q-point with its ground state (22 atoms, 2 k-points, 1,277 empty bands, 150 eV screening cutoff): 29 s on 16 vCPUs (AMD EPYC).", "DD-RSH-CAM single point, 2 runs (22 atoms): 66 s (12 k-points) and 71 s (20 k-points) on 16 vCPUs (AMD EPYC).", "DD-RSH-CAM's screened stand-in single point with band energies, 2 runs (22 atoms, bands at 7 k-points): 1.8 min (20 k-points) and 2.1 min (12 k-points) on 16 vCPUs.", "r²SCAN+SOC single point with band energies (22 atoms, 24 k-points, with a search for the band edges over many further k-points): 19 s on 16 vCPUs (AMD EPYC).", "DD-RSH-CAM+SOC single point (22 atoms, 12 k-points): 4.0 min on 16 vCPUs (AMD EPYC).", "DD-RSH-CAM's screened stand-in+SOC single point with band energies (22 atoms, 12 k-points, bands at 1 k-point): 4.3 min on 32 vCPUs (Intel Xeon).", "Together these used 5.3 vCPU-hours."]}}